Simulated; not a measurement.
{"formula": "ZnCrO(AsO4)", "space_group": "Pnma", "property": "band gap", "method": {"name": "HSE06, without phonons or spin–orbit coupling", "program": "dft", "known_error": "In our tests on 44 magnetic insulators of 3d metals, HSE06 missed the measured gap, mostly an edge of absorption, by 0.7 eV on average, and was usually too wide."}, "notes": ["Excitations within a partly filled d shell can absorb light far below this gap.", "Coordinates of k are in the reciprocal axes of the conventional cell.", "The remaining notes are on the crystal's structure and ground state.", "r²SCAN+U can choose the wrong magnetic order, or give one to a crystal that really has none."], "caution": "The crystal's structure or ground state is in some doubt; see the notes after the results.", "values": {"band_gap_eV": 3.47, "gap_type": "direct", "valence_top_at": "Γ", "conduction_bottom_at": "Γ", "least_direct_gap_eV": 3.47, "sizes_of_the_largest_moments_within_atomic_spheres_μB": {"Cr": 2.45}}, "structure": {"cell": {"a": 7.665, "b": 6.139, "c": 8.134}, "sites": [["Zn", "4c", 0.0257, 0.25, 0.3093], ["Cr", "4a", 0, 0, 0], ["As", "4c", 0.3486, 0.25, 0.8246], ["O", "4c", 0.0112, 0.25, 0.54], ["O", "4c", 0.1496, 0.25, 0.9181], ["O", "4c", 0.3899, 0.25, 0.3925], ["O", "8d", 0.142, 0.5224, 0.2072]], "relaxed_in": "r²SCAN+U (U = 1 eV on Cr)", "starting_structure": "a calculated one from the Materials Project"}, "ground_state": {"method": "r²SCAN+U", "program": "dft", "energy_above_hull_meV_per_atom": 63, "band_gap_eV": 1.95, "magnetic_order": "ferromagnetic", "kind_of_order_is_decided_in_this_method": false}, "notes_on_the_results": {"notes": ["Both edges belong to the majority spin.", "The valence bands are as high at a point near k = (0, 0, 0.25), to within 0.01 eV.", "The remaining notes are on the crystal's structure and ground state.", "The crystal's relaxation began in space group P2_12_12_1 with 32 atoms in the primitive cell, and ended within 0.03 Å of the higher symmetry of space group Pnma.", "The magnetic order is undecided, since the lowest states are too close to rank with confidence."]}, "run_times": {"this_property": ["HSE06 single point with band energies (32 atoms, 24 k-points, bands at 5 k-points, spin-polarised): 83 s on 16 vCPUs (AMD EPYC)."]}}